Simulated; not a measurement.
{"formula": "PuSBr", "space_group": "Pmmn", "property": "electric field gradients and quadrupole couplings", "method": {"name": "r²SCAN+rVV10", "program": "dft", "known_error": "In our tests on 74 crystals, none a known magnet or with a U, 83 quadrupole couplings lay typically 10% from the measured ones, but small ones can be far off, and in four salts with nearly degenerate d orbitals Fe's Mössbauer splittings were mostly 1.6 to 3 times too large."}, "notes": ["The gradients are for atoms at rest. Vzz is the tensor's principal value of largest size. A coupling is the size of eQVzz/h, for the isotope's tabulated quadrupole moment Q (Stone, IAEA, INDC(NDS)-0833, 2021).", "Spin–orbit coupling is left out, which can move the gradients at and beside Pu. In our tests it moved some heavy elements' by next to nothing, and Bi's in Bi₂Se₃ by over half.", "The gradients are those of the magnetic state, whose order, uneven filling of the orbitals or slight distortion can give a site a gradient or an asymmetry that the structure's symmetry forbids. Where it makes a site's atoms differ, the largest is given. An NQR line leaves out the hyperfine field of that order, which would split it.", "The remaining notes are on the crystal's structure and ground state.", "A partly filled 5f shell has several states in r²SCAN, and a calculation can end in one that is up to 0.1 eV per atom above the lowest, with another gap and another ranking of the magnetic orders.", "r²SCAN puts the filled 5f levels of plutonium too high and the empty ones too low, so the real gap may be much wider than r²SCAN's.", "r²SCAN+rVV10 can choose the wrong magnetic order, or give one to a crystal that really has none."], "caution": "The crystal's structure or ground state is in some doubt; see the notes after the results.", "structure": {"origin_choice": 2, "cell": {"a": 4.287, "b": 5.427, "c": 7.749}, "sites": [["Pu", "2a", 0.25, 0.25, 0.1586], ["S", "2b", 0.25, 0.75, 0.0738], ["Br", "2b", 0.25, 0.75, 0.591]], "relaxed_in": "r²SCAN+rVV10", "starting_structure": "a calculated one, made by putting other elements into a structure from the Materials Project or the Crystallography Open Database and relaxing it with the learned potential PET-OMat"}, "values": {"sites": {"Pu": {"Vzz_1e21_V_per_m2": null}, "S": {"Vzz_1e21_V_per_m2": 0.95, "asymmetry": 0.23, "isotope": "33S", "quadrupole_coupling_size_MHz": 1.6, "highest_NQR_line_MHz": 0.805}, "Br": {"Vzz_1e21_V_per_m2": -8.32, "asymmetry": 0.16, "Vzz_axis": "along b", "isotope": "79Br", "quadrupole_coupling_size_MHz": 62.1, "highest_NQR_line_MHz": 31.2}}}, "ground_state": {"method": "r²SCAN+rVV10", "program": "dft", "energy_above_hull_meV_per_atom": 51, "magnetic_order": "antiferromagnetic"}, "notes_on_the_results": {"notes": ["In 10²¹ V/m², Vzz comes out as +4.14 (asymmetry 0.29) at Pu. That isn't given as a value, since the f shell may be partly filled, and this calculation can't be relied on for which of its orbitals are filled.", "By Löwdin's projections, Br's p orbital along the axis of Vzz holds 1.82 electrons, and the two across it 1.73 each on average. These counts move charge from anions to cations, so they compare only between sites with like neighbours, and to about 0.03 electron. In our tests an imbalance of under 0.2 electron followed the gradient poorly.", "The remaining notes are on the crystal's structure and ground state.", "The crystal's relaxation moved far from the starting structure.", "The ground state's moments on plutonium are the spins alone, without the orbital moments that spin–orbit coupling brings. The real moments on plutonium, and their order, may be quite different, or they may vanish.", "Against the structure on which the magnetic orders were first compared, the lowest one's relaxation strains the crystal by up to 1.2% and shifts atoms by up to 0.05 Å."]}, "run_times": {"this_property": ["r²SCAN+rVV10 single point with electric field gradients (12 atoms, 112 k-points, spin-polarised): 28 s on 16 vCPUs (Intel Xeon).", "r²SCAN+rVV10 single point (12 atoms, 112 k-points, spin-polarised): 60 s on 16 vCPUs (Intel Xeon).", "Together these used 23 vCPU-minutes."]}}